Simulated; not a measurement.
{"formula": "Ti3NbC", "space_group": "C2/m", "property": "optical response and colour of a metal", "method": {"name": "r²SCAN", "program": "dft", "known_error": "In our tests on 21 metals, its reflectance near 633 nm missed the measured one by 4 percentage points in the median, but by 19 to 28 in copper, TiN and AuAl₂, and in an earlier test by 38 in VN."}, "notes": ["The spectrum is that of independent particles, without local fields or spin–orbit coupling. The free electrons' damping isn't calculated, but taken as 0.1 eV. The transitions between bands are smeared by 0.1 eV, and their lifetimes, which would smooth peaks and dips, are left out.", "A reflectance is a flat surface's at normal incidence, and the colour is that of its mirror reflection in daylight. They and ε are means over polarisations. The film is free-standing and has that mean ε, and the sunlight is AM1.5G. The sphere is far smaller than the wavelength, and a value for a range is a mean over photon energy.", "The lowest plasmon is taken as the first energy at which ε₁ rises through zero with an ε₂ under 2, or under 5 if that zero is sharp. The strongest peak of energy loss can lie far higher. Over 8 eV ε₁ often grazes zero, so the plasmon can be many eV wide, and another zero could have counted. Its energy hasn't been tested against measurement."], "values": {"unscreened_plasma_energy_of_free_electrons_eV": 2.65, "least_unscreened_plasma_energy_over_polarisations_eV": 2.44, "polarisation_of_plasmon_and_onset": "in the direction in which the crystal conducts best", "lowest_plasmon_eV": 20.09, "interband_onset_eV": null, "reflectance_percent": {"450 nm": 50, "550 nm": 54, "633 nm": 56, "650 nm": 56}, "permittivity_at_633_nm": {"ε1": 0.11, "ε2": 22}, "interband_ε2": {"0.5 eV": 92, "0.75 eV": 56, "1 eV": 41, "1.25 eV": 31, "1.5 eV": 26, "2 eV": 22, "3 eV": 16, "5 eV": 11}, "colour_CIELAB": {"L*": 78, "a*": 1, "b*": 4, "C*": 4}, "sunlight_absorbed_by_an_opaque_piece_percent": 41, "daylight_through_a_10_nm_film_percent": 23, "width_of_hyperbolic_range_eV": 0.0, "absorption_of_a_small_sphere_in_water_um2_per_um3": {"400 to 700 nm": 14, "700 to 1350 nm": 4.7}, "mean_interband_ε2_from_800_to_2500_nm": 45}, "structure": {"cell": {"a": 9.884, "b": 4.392, "c": 7.4, "beta": 111.72}, "sites": [["Ti", "4i", 0.0994, 0, 0.2025], ["Ti", "4i", 0.1453, 0, 0.6598], ["Ti", "4i", 0.3568, 0, 0.0701], ["Nb", "4i", 0.383, 0, 0.5412], ["C", "4i", 0.1292, 0, 0.9361]], "relaxed_in": "r²SCAN", "starting_structure": "a calculated one from the Alexandria database"}, "ground_state": {"method": "r²SCAN", "program": "dft", "energy_above_hull_meV_per_atom": 98, "magnetic_order": "none"}, "notes_on_the_results": {"notes": ["The free electrons' plasma energy is 2.65 eV (2.8 at 10° from a, 2.7 along b and 2.4 nearly perpendicular to the ab plane). The plasmon is given for light polarised in the direction in which the crystal conducts best. That polarisation's ε₁ first rises through zero at 2.44 eV, but with an ε₂ of 14 that is too damped to count as a plasmon. The lowest zero that is sharp, or has little loss, is the plasmon at 20.09 eV.", "For light polarised in the direction in which the crystal conducts best, the ε₂ of the transitions between bands is already over 1 at 0.3 eV, the lowest energy that is looked at, so no onset is given. A clear window, in which it stays under 1 just above the plasmon, is looked for only where the plasmon lies under 5 eV.", "At 633 nm, by axis, ε is −4.4 + 18i nearly perpendicular to the bc plane, −0.98 + 26i along b and 5.7 + 23i at 5° from c. Depending on the polarisation, the reflectance runs from 53 to 58%, a contrast of 5 points.", "The absorption of a small sphere of it in water has no strong, clear peak between 0.5 and 5 eV, but rises to 47 μm² per μm³ by 5 eV. The sphere's plasmon needs ε₁ near −3.5 and a small ε₂.", "From 0.78 eV to 3.21 eV, ε₁ is negative for one polarisation and positive for another, and that is the widest of several such stretches. But to count as hyperbolic it has to be larger in size than ε₂ in both, and no such range is 0.05 eV wide. Within that stretch it comes nearest at 1.47 eV, where ε is −8.2 + 25i perpendicular to the bc plane and 8.0 + 24i along c."]}, "run_times": {"this_property": ["r²SCAN single point with independent-particle optics (10 atoms, 400 k-points, 86 empty bands): 45 min on 4 vCPUs (AMD EPYC)."]}}